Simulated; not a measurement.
{"formula": "Ti3Ni", "space_group": "Pm-3n", "property": "magnetic ordering temperature, exchange couplings and magnons", "method": {"name": "r²SCAN linear response, with a classical Monte Carlo", "program": "The DFT code and UppASD 6.0.2"}, "notes": ["The spins are turned slightly, with all the electrons free to relax, and the energy is mapped on E = −Σ J e·e over pairs of unit vectors, so a positive J favours parallel spins.", "The model leaves out anisotropy, which can hold a collinear order against a small gain.", "The Curie–Weiss temperature is much rougher than an ordering temperature, and can have the wrong sign where couplings compete.", "A coupling's neighbours are the number of such pairs that an atom of its first site has, on average."], "caution": "Some of these results are doubtful; see the notes after them.", "values": {"neel_temperature_K": null, "mean_field_temperature_K": null, "curie_weiss_temperature_K": 83, "model_keeps_the_order": false, "magnon_bandwidth_meV": null, "mean_spins_with_what_they_induce_μB": {"Ti": 0.42}, "chief_couplings": [{"pair": "Ti–Ti", "distance_Å": 2.46, "neighbours": 0.667, "spins": "parallel", "J_meV": 22.8}, {"pair": "Ti–Ti", "distance_Å": 2.46, "neighbours": 0.667, "spins": "parallel", "J_meV": 12.5}, {"pair": "Ti–Ti", "distance_Å": 2.46, "neighbours": 0.667, "spins": "opposed", "J_meV": 4.6}, {"pair": "Ti–Ti", "distance_Å": 3.02, "neighbours": 2.67, "spins": "opposed", "J_meV": -0.9}, {"pair": "Ti–Ti", "distance_Å": 3.02, "neighbours": 5.33, "spins": "half opposed", "J_meV": -0.5}, {"pair": "Ti–Ti", "distance_Å": 4.61, "neighbours": 8, "spins": "67% opposed", "J_meV": 0.4}, {"pair": "Ti–Ti", "distance_Å": 4.61, "neighbours": 8, "spins": "parallel", "J_meV": 0.13}, {"pair": "Ti–Ti", "distance_Å": 4.93, "neighbours": 1.33, "spins": "opposed", "J_meV": -4.1}, {"pair": "Ti–Ti", "distance_Å": 4.93, "neighbours": 0.667, "spins": "parallel", "J_meV": 1.4}, {"pair": "Ti–Ti", "distance_Å": 4.93, "neighbours": 4, "spins": "67% opposed", "J_meV": -0.1}, {"pair": "Ti–Ti", "distance_Å": 5.51, "neighbours": 8, "spins": "67% opposed", "J_meV": {"from": -0.1, "to": 0.9}}, {"pair": "Ti–Ti", "distance_Å": 7.39, "neighbours": 1.33, "spins": "half opposed", "J_meV": -3.7}, {"pair": "Ti–Ti", "distance_Å": 7.39, "neighbours": 8.67, "spins": "31% opposed", "J_meV": 0.0}]}, "structure": {"cell": {"a": 4.926}, "sites": [["Ti", "6c", 0.25, 0, 0.5], ["Ni", "2a", 0, 0, 0]], "relaxed_in": "r²SCAN", "starting_structure": "a calculated one from the Alexandria database"}, "ground_state": {"method": "r²SCAN", "program": "dft", "energy_above_hull_meV_per_atom": 31, "magnetic_order": "antiferromagnetic", "kind_of_order_is_decided_in_this_method": false}, "notes_on_the_results": {"notes": ["In this calculation it is a metal.", "All of one atom's couplings add up to: Ti +28.8 meV. In such a sum each counts as positive where it favours this order. The model fades them out between 12 and 24 Å, and each sum is of the faded ones, though the chief couplings are given whole. Pairs that the crystal's symmetry relates have different couplings in this order, which no Heisenberg model on a rigid lattice would give. One cause may be that the order strains the cell, so that the pairs' lengths differ from those listed by up to 0.08 Å. The couplings are therefore averaged, and then add up to: Ti +10.4 meV. In the model, parallel spins lie 5.6 meV per spin below this order, with the structure held.", "Cooled in UppASD, the model ends in a spiral or canted state, 6.0 meV per spin below this order. That gain is 53.5% of the cooled state's energy. In that state the Ti–Ti pairs at 2.46 Å that are opposed in this order have a mean cosine of +0.62, and the Ti–Ti pairs at 2.46 Å that are parallel in this order have a mean cosine of +0.58. That is for the averaged couplings. With those that were calculated, a small turn lowers this order's energy markedly, so a canted state or another order may lie lower.", "In a classical Monte Carlo (UppASD) the cooled state orders at 14 K, against 87 K in mean field. Since that state isn't the collinear order that was calculated, neither of its temperatures is given as a value. Couplings from small turns may not hold so far from the calculated order, so they suggest only that turning some spins would lower it. Moments this small change their size as they turn, which the model leaves out, so the temperatures may be wrong by a factor of two or more.", "The response is on a k-mesh of 432 points, with a smearing of 0.1 eV.", "A metal's distant couplings converge slowly. In our test on 142 metals of up to 16 atoms, by the force theorem, a k-mesh 1.5 times as fine, with the couplings faded out by 36 Å, changed the mean-field temperature by a median 1%. It changed those stiffnesses and magnon speeds that we would give as values by a median 3%, and one in ten by over 14%, and it reversed the order's stability against small turns in 9 of the metals.", "The remaining notes are on the crystal's structure and ground state.", "The magnetic order is undecided, since the lowest states are too close to rank with confidence. DFT often gives a metal weak moments that the real one lacks, so this one's may not be real.", "In its magnetic order, a distortion strains the crystal by up to 1.1%, which is averaged out in the structure that is given."]}, "run_times": {"this_property": ["r²SCAN single point (16 atoms, 72 k-points, spin-polarised, light settings): 21 s on 4 vCPUs (AMD EPYC).", "r²SCAN single point with exchange couplings (16 atoms, 432 k-points, spin-polarised): 58 min on 16 vCPUs (Intel Xeon).", "UppASD, classical Heisenberg Monte Carlo temperature scan with the model's ground state (12 spins and 17,380 couplings per cell, supercells of some thousands of spins): 18 min on 4 vCPUs (AMD EPYC).", "Together these used 17 vCPU-hours."]}}